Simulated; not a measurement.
{"formula": "CaCuScTe3", "space_group": "Cmcm", "property": "Bader charges", "method": {"name": "r²SCAN+rVV10, with Bader's analysis of the density", "program": "our DFT code", "known_error": "In our tests on over 100 crystals, our DFT code's and VASP's mean charges of an element differed by 0.01 e in the median, and by about 0.3 e at most, in perchlorates, where our DFT code's match a calculation with all the electrons."}, "notes": ["A Bader charge is not an oxidation state: in a salt it's usually smaller, and in an alloy it also counts how the atoms share the space.", "Our own script averages the atoms' charges, and gives any maximum of the density on a bond between two like atoms of a non-metal or metalloid to those atoms.", "The values leave out spin–orbit coupling.", "The remaining notes are on the crystal's structure and ground state.", "r²SCAN+rVV10 puts Cu's and Ag's filled d levels too high, so such a compound's gap is typically 0.6 to 1.1 eV too narrow, and can close.", "With spin–orbit coupling a gap in r²SCAN+rVV10 is usually too narrow, so it needn't be nearer the real one than the gap without."], "values": {"mean_charges_e": {"Ca": 1.49, "Cu": 0.13, "Sc": 1.69, "Te": -1.1}, "mean_basin_volumes_Å3": {"Ca": 15.0, "Cu": 15.3, "Sc": 11.8, "Te": 38.4}}, "structure": {"cell": {"a": 4.148, "b": 13.95, "c": 10.87}, "sites": [["Ca", "4c", 0, 0.2383, 0.25], ["Cu", "4c", 0, 0.5279, 0.25], ["Sc", "4a", 0, 0, 0], ["Te", "4c", 0, 0.9146, 0.25], ["Te", "8f", 0, 0.3597, 0.5607]], "relaxed_in": "r²SCAN+rVV10", "starting_structure": "a calculated one from the Open Quantum Materials Database"}, "ground_state": {"method": "r²SCAN+rVV10", "program": "our DFT code", "energy_above_hull_meV_per_atom": 21, "magnetic_order": "none"}, "run_times": {"this_property": ["Our DFT code, r²SCAN+rVV10 single point with Bader charges (12 atoms, 144 k-points): 40 s on 4 vCPUs (AMD EPYC)."]}}